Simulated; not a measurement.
{"formula": "La2Pd4Ge3As", "space_group": "P4mm", "property": "electric field gradients and quadrupole couplings", "method": {"name": "r²SCAN", "program": "dft", "known_error": "In our tests on 74 crystals, 83 quadrupole couplings of various elements lay typically 10% from the measured ones, and within 25% four times in five, though small ones can be far off."}, "notes": ["The gradients are for atoms at rest. Vzz is the tensor's principal value of largest size. A coupling is the size of eQVzz/h, for the isotope's tabulated quadrupole moment Q (Stone, IAEA, INDC(NDS)-0833, 2021). A site's number counts its element's sites in the structure's order."], "caution": "Some of these results are doubtful; see the notes after them.", "structure": {"cell": {"a": 4.369, "c": 10.213}, "sites": [["La", "1a", 0, 0, 0], ["La", "1b", 0.5, 0.5, 0.4952], ["Pd", "2c", 0.5, 0, 0.2485], ["Pd", "2c", 0.5, 0, 0.7479], ["Ge", "1a", 0, 0, 0.3759], ["Ge", "1a", 0, 0, 0.6206], ["Ge", "1b", 0.5, 0.5, 0.8678], ["As", "1b", 0.5, 0.5, 0.1149]], "relaxed_in": "r²SCAN", "starting_structure": "a calculated one, made by putting other elements into a structure from the Materials Project or the Crystallography Open Database and relaxing it with the learned potential PET-OMat"}, "values": {"sites": {"La1": {"Vzz_1e21_V_per_m2": -2.14, "asymmetry": 0.0, "isotope": "139La", "quadrupole_coupling_size_MHz": 10.7, "highest_NQR_line_MHz": 2.29}, "La2": {"Vzz_1e21_V_per_m2": 0.58, "asymmetry": 0.0, "isotope": "139La", "quadrupole_coupling_size_MHz": 2.9, "highest_NQR_line_MHz": 0.622}, "Pd1": {"Vzz_1e21_V_per_m2": null}, "Pd2": {"Vzz_1e21_V_per_m2": null}, "Ge1": {"Vzz_1e21_V_per_m2": 5.12, "asymmetry": 0.0, "isotope": "73Ge", "quadrupole_coupling_size_MHz": 24.3, "highest_NQR_line_MHz": 4.04}, "Ge2": {"Vzz_1e21_V_per_m2": 6.12, "asymmetry": 0.0, "isotope": "73Ge", "quadrupole_coupling_size_MHz": 29.0, "highest_NQR_line_MHz": 4.84}, "Ge3": {"Vzz_1e21_V_per_m2": 9.12, "asymmetry": 0.0, "isotope": "73Ge", "quadrupole_coupling_size_MHz": 43.2, "highest_NQR_line_MHz": 7.2}, "As": {"Vzz_1e21_V_per_m2": 11.7, "asymmetry": 0.0, "Vzz_axis": "along c (towards a neighbouring Ge)", "isotope": "75As", "quadrupole_coupling_size_MHz": 88.1, "highest_NQR_line_MHz": 44.0}}}, "ground_state": {"method": "r²SCAN", "program": "dft", "energy_above_hull_meV_per_atom": 41, "magnetic_order": "none"}, "notes_on_the_results": {"notes": ["In 10²¹ V/m², Vzz comes out as +2.01 (asymmetry 0.63) at Pd1 and +1.74 (asymmetry 0.94) at Pd2. That isn't given as a value, since it's what is left of large parts that cancel, on which our codes have disagreed.", "By Löwdin's projections, As's p orbital along the axis of Vzz holds 1.08 electrons, and the two across it 1.30 each on average. These counts move charge from anions to cations, so they compare only between sites with like neighbours, and to about 0.03 electron. In our tests such counts followed large changes of a gradient, but not always those of about 10%.", "At La1, La2, Ge1, Ge2 and Ge3, a coarser mesh of k-points may change the gradient by up to a quarter, or by 0.04 × 10²¹ V/m² where it is small.", "Where the asymmetry is near 1, Vzz's sign and axis say little."]}, "run_times": {"this_property": ["r²SCAN single point with electric field gradients (10 atoms, 2,028 k-points): 32 s on 16 vCPUs (AMD EPYC).", "r²SCAN single point with electric field gradients (10 atoms, 968 k-points): 57 s on 4 vCPUs (AMD EPYC).", "r²SCAN single point (10 atoms, 432 k-points): 46 s on 4 vCPUs (AMD EPYC).", "Together these used 15 vCPU-minutes."]}}